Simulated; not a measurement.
{"formula": "Rh2ZrSb", "space_group": "P6_3/mmc", "property": "relaxed structure and formation energy", "method": {"name": "r²SCAN", "program": "dft", "known_error": "On compounds other than oxides and halides in our tests, it missed measured formation enthalpies by 0.06 eV per atom and volumes by 1.6% on average. Its competing phases and elements may have used any of our builds. Put on one zero, their energies agreed within 0.13 meV per atom in nine of ten, but about one magnetic run in fifty ended in another state."}, "notes": ["A learned potential took the relaxation's first steps, and DFT finished it. No distortion of lower symmetry was looked for, except any that an order of spins or orbitals brings, so the crystal may be unstable against one.", "The values with spin–orbit coupling rest on a further run, with no atom moved. All the others leave it out.", "The hull is built from a list of measured and predicted phases of these elements, in the same method. Most of those were relaxed by a learned potential and then loosely by DFT, which in a few left the potential's cell as it was.", "In our tests the cohesive energies of 22 transition metals missed by 0.4 eV per atom on average, and a compound carries its elements' errors in proportion.", "The states at the Fermi level are averaged over about 0.1 eV.", "Our list of phases has no other structure of this formula, so none was compared."], "values": {"formation_energy_eV_per_atom": -0.824, "energy_above_hull_meV_per_atom": 112, "cohesive_energy_eV_per_atom": 5.6, "band_gap_eV": 0.0, "states_at_fermi_level_per_eV_per_atom": 0.55, "unenhanced_sommerfeld_coefficient_mJ_per_K2_per_mol_of_atoms": 1.29, "density_g_per_cm3": 9.74, "volume_Å3_per_atom": 17.86, "magnetic_order": "none", "formation_energy_with_spin_orbit_eV_per_atom": -0.82, "band_gap_with_spin_orbit_eV": 0.0, "states_at_fermi_level_with_spin_orbit_per_eV_per_atom": 0.54, "dimensions_of_bonding": 3, "is_polar": false, "nearest_neighbours_Å": {"Rh–Sb": 2.63, "Rh–Zr": 2.88}, "neighbours": {"Rh": "3 Sb at 2.63 Å, 4 Rh (1 at 2.80 and 3 at 2.95 Å) and 4 Zr (3 at 2.88 and 1 at 2.95 Å)", "Zr": "8 Rh (6 at 2.88 and 2 at 2.95 Å) and 6 Sb at 3.32 Å", "Sb": "6 Rh at 2.63 Å and 6 Zr at 3.32 Å"}, "lowest_mixture_of_other_formulas": [{"formula": "Zr2Rh5Sb", "space_group": "Pbam", "share_of_atoms": 0.5, "formation_energy_eV_per_atom": -0.889, "structure_is_by_analogy": true}, {"formula": "ZrRhSb", "space_group": "F-43m", "share_of_atoms": 0.375, "formation_energy_eV_per_atom": -1.138, "structure_is_from": "the Materials Project"}, {"formula": "RhSb", "space_group": "Pnma", "share_of_atoms": 0.125, "formation_energy_eV_per_atom": -0.524, "structure_is_from": "the Materials Project"}], "energy_above_that_mixture_meV_per_atom": 112}, "structure": {"cell": {"a": 4.355, "c": 8.698}, "sites": [["Rh", "4f", "1/3", "2/3", 0.589], ["Zr", "2c", "1/3", "2/3", 0.25], ["Sb", "2a", 0, 0, 0]], "relaxed_in": "r²SCAN", "before_relaxation": {"source": "a calculated one from the Alexandria database", "space_group": "P6_3/mmc", "cell": {"a": 4.389, "c": 8.744}, "sites": [["Rh", "4f", "1/3", "2/3", 0.5895], ["Zr", "2c", "1/3", "2/3", 0.25], ["Sb", "2a", 0, 0, 0]]}}, "notes_on_the_results": {"notes": ["The formation energy is relative to fcc Rh, ω-Zr (lower in r²SCAN than its usual form) and rhombohedral Sb.", "No lower state came from starting with parallel or opposed spins."]}, "run_times": {"relaxation_and_ground_state": ["The learned potential PET-MAD, first guess at the structure, which DFT may not use (8 atoms): 11 s on 4 vCPUs (Intel Xeon).", "r²SCAN single point, 8 runs: from 8 s (8 atoms, 256 k-points, light settings) to 30 s (16 atoms, 128 k-points, spin-polarised, light settings) on 4 vCPUs (Intel Xeon), summing to 2.1 min.", "r²SCAN single point, 2 runs (16 atoms, 128 k-points, spin-polarised, light settings): 16 to 21 s each on 16 vCPUs (Intel Xeon).", "r²SCAN relaxation (8 atoms, 405 k-points, 5 steps): 21 s on 4 vCPUs (Intel Xeon).", "r²SCAN single point with band energies (8 atoms, 405 k-points, bands at 147 k-points): 22 s on 4 vCPUs (Intel Xeon).", "r²SCAN single point with density of states (8 atoms, 196 k-points, 1,568-point k-mesh for the density of states): 17 s on 4 vCPUs (Intel Xeon).", "r²SCAN+SOC single point with density of states (8 atoms, 196 k-points, 1,568-point k-mesh for the density of states): 12 s on 16 vCPUs (AMD EPYC).", "Together these used 26 vCPU-minutes."]}}